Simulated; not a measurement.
{"formula": "CaV2F12", "space_group": "P-1", "property": "band gap under pressure", "method": {"name": "r²SCAN+rVV10, from cells of slightly less and more volume with the shape and atoms relaxed, at 0 K", "program": "dft", "known_error": "In our tests of r²SCAN on nine mostly stiff crystals without moments, the gap's dE/d ln V was on average 1.0 eV from the measured one and its dE/dP 7 meV per GPa, though a soft crystal's error per GPa can be many times that."}, "notes": ["Its molecules, chains or layers are only weakly bound to one another, so the modulus, and any slope per GPa, is rough.", "The remaining notes are on the crystal's structure and ground state.", "The gap of a halide in r²SCAN+rVV10 is typically 25 to 35% too narrow, by our tests."], "caution": "Some of these results are doubtful; see the notes after them.", "values": {"gap_slope_with_pressure_meV_per_GPa": -28.8, "gap_slope_with_log_volume_eV": 0.5, "least_direct_gap_slope_with_log_volume_eV": 0.58, "hydrostatic_bulk_modulus_GPa": 17.5}, "structure": {"cell": {"a": 4.889, "b": 5.381, "c": 8.761, "alpha": 74.69, "beta": 90.31, "gamma": 64.3}, "sites": [["Ca", "1a", 0, 0, 0], ["V", "2i", 0.2441, 0.5214, 0.7226], ["F", "2i", 0.0194, 0.2654, 0.4446], ["F", "2i", -0.009, 0.7242, 0.8481], ["F", "2i", 0.0531, 0.2886, 0.7747], ["F", "2i", 0.4269, 0.7367, 0.7073], ["F", "2i", 0.5042, 0.7167, 0.0825], ["F", "2i", 0.5017, 0.2887, 0.6312]], "relaxed_in": "r²SCAN+rVV10", "starting_structure": "a guess, made by putting other elements into another crystal's structure, and relaxing or resizing it with learned potentials"}, "ground_state": {"method": "r²SCAN+rVV10", "program": "dft", "energy_above_hull_meV_per_atom": 0, "band_gap_eV": 3.6, "magnetic_order": "none"}, "notes_on_the_results": {"notes": ["With 2% less and more volume (steps of 0.02 in ln V), and the shape and atoms relaxed, the pressure changes by +0.38 and −0.32 GPa, which is a bulk modulus of 17.5 GPa. Each 1% of volume changes a by 0.49%, b by 0.33% and c by 0.22%, and the angles too.", "The r²SCAN+rVV10 gap changes by −10 meV when squeezed and by +10 meV when stretched, so dE/d ln V is 0.50 eV and dE/dP is −28.8 meV per GPa.", "The least direct gap changes by −11 meV when squeezed and by +12 meV when stretched, so its dE/d ln V is 0.58 eV and its dE/dP is −33.1 meV per GPa.", "A slope of under 1 eV in the volume is within the method's error, so even its sign is unsure."]}, "run_times": {"this_property": ["r²SCAN+rVV10 relaxation in a fixed cell, 11 runs (15 atoms, 224 k-points): from 16 s (1 step) to 65 s (5 steps) on 16 vCPUs, summing to 5.6 min.", "r²SCAN+rVV10 single point with band energies, 3 runs (15 atoms, bands at 88 k-points): from 9 s to 12 s (both of those: 60 k-points) on 16 vCPUs (AMD EPYC), summing to 30 s.", "Together these used 98 vCPU-minutes."]}}